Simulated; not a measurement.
{"formula": "HfZr4N6", "space_group": "Cmcm", "property": "band gap", "method": {"name": "HSE06, without phonons or spin–orbit coupling", "program": "dft", "known_error": "In our tests HSE06 closed several narrow gaps, of up to 0.3 eV, and an optical one of 0.75 eV. A zero can also be false where the real crystal has a lower symmetry."}, "notes": ["The calculation keeps the crystal's symmetry, so it could miss a gap that needs orbitals or charges to order, or atoms to pair."], "structure": {"cell": {"a": 3.134, "b": 10.629, "c": 16.109}, "sites": [["Hf", "4c", 0, 0.1452, 0.25], ["Zr", "8f", 0, 0.1037, 0.6386], ["Zr", "8f", 0, 0.3654, 0.5471], ["N", "4a", 0, 0, 0], ["N", "4c", 0, 0.7897, 0.25], ["N", "8f", 0, 0.2711, 0.0855], ["N", "8f", 0, 0.4573, 0.6677]], "relaxed_in": "r²SCAN", "starting_structure": "a calculated one from the Alexandria database"}, "values": {"band_gap_eV": 0.0}, "ground_state": {"method": "r²SCAN", "program": "dft", "energy_above_hull_meV_per_atom": 39, "band_gap_eV": 0.0, "band_gap_with_spin_orbit_eV": 0.0, "magnetic_order": "none"}, "run_times": {"this_property": ["HSE06 single point with band energies (22 atoms, 54 k-points, bands at 7 k-points): 2.8 min on 16 vCPUs (AMD EPYC)."]}}